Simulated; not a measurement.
{"material": "P6₃/mmc Ti₂AlC(0001) on P4/mmm TiAlN₂(001) [rock salt (100)]", "family": "joints between two conductors", "design": {"substrate": "TiAlN2", "film": "Ti2AlC", "fit": 1}, "method": "One abrupt interface between two stoichiometric slabs in vacuum, at 0 K, with the film strained to the substrate. Indices are on the axes of each space group's standard setting. Each crystal was relaxed beforehand in r²SCAN+rVV10 in VASP. The learned potential PET-MAD ranked its faces and endings, and with D3 chose the arrangement, and but for magnetic metals and some other magnets set the film's thinning and inner displacements and each slab's far face, which DFT holds as they are. r²SCAN+rVV10 in our DFT code (PAW, 480 eV, dipole correction) relaxed up to 6 Å on each side of the interface, and the same atoms of each slab alone, for up to three pairs of endings. The values are those of the pair with the highest work of separation less the cost of its two cuts, which is the potential's less what the bare slabs gain in DFT.", "check_against_measurements": {"summary": "The works were compared with published values for 30 pairs. The 6 pairs of solid elements, whose values rest on estimated surface energies, were 0.27 J/m² off (root mean square), but the 24 of a metal on a carbide, nitride or boride, mostly measured as liquid drops and then raised by 28% (the median by which the solid metals' calculated surface energies exceed their liquids' measured surface tensions), were 1.3 J/m² too high on average, and their differences hardly beat predicting none (1.15 against 1.26 J/m²). The work functions of 41 faces, nearly all of elements, were 0.31 eV off, and 0.11 eV too low on average. Works between other compounds, and the distance, are unchecked. About a fifth of the library was added after this comparison: most of its magnets, ordered alloys and semimetals, every crystal of over 24 atoms, and those with Pr, Nd or a noble gas.", "properties": {"work of separation": {"bar": "missed, with an error in a change of 1.18 J/m², against a bar of 0.45 and 1.44 for predicting no change", "least_change_taken_as_resolved": "1.45 J/m²"}, "contact potential": {"bar": "missed, with an error in a change of 0.41 eV, against a bar of 0.30 and 0.82 for predicting no change", "least_change_taken_as_resolved": "0.45 eV"}}}, "warnings": ["Under this face, TiAlN₂'s ordered cell has planes with unlike shares of Al and Ti, where a random alloy's are alike. So its bare levels and the values belong to this ordering and ending, and needn't be the alloy's.", "TiAlN₂ is a small ordered cell, which stands for a crystal whose mixed atoms are usually disordered.", "Nothing tests how far the two crystals would react in time, or whether this interface could be grown. Other faces, endings or oxygen contents can give very different values."], "caution": "Some of these results are doubtful; see the notes after them.", "substrate": {"formula": "TiAlN2", "space_group": "P4/mmm", "lattice_lengths_A": [2.923, 2.923, 4.207], "face": "(001)", "cells_in_the_ending": 1, "outer_planes_before_relaxing": "TiN, AlN at 2.1 Å", "on_the_relaxed_bare_face": "each element's outermost atom lies at a depth of 0.0 Å for N, 0.0 Å for Ti and 2.1 Å for Al", "bare_work_function_eV": 1.68}, "film": {"formula": "Ti2AlC", "space_group": "P6_3/mmc", "lattice_lengths_A": [3.052, 3.052, 13.682], "face": "(0001)", "cells_in_the_ending": 1, "outer_planes_before_relaxing": "Ti, C at 1.1 Å, Ti at 2.3 Å", "on_the_relaxed_bare_face": "each element's outermost atom lies at a depth of 0.0 Å for Ti, 1.1 Å for C and 4.6 Å for Al", "note": "The lattice lengths are the unstrained crystal's, and the bare levels the strained film's.", "bare_work_function_eV": 4.8}, "fit": "12 cells of Ti₂AlC(0001) on 11 of TiAlN₂(001), with [11-20] along [130], in 94.0 Å² and 228 atoms; the film is strained by +1.4% and −4.2% in the plane and +0.9% along its normal", "values": {"work_of_separation_J_per_m2": 2.79, "shortest_distance_across_A": 2.12, "contact_potential_eV": 3.11}, "standard_errors": {"work_of_separation_J_per_m2": 0.14, "contact_potential_eV": 0.47, "shortest_distance_across_A": 0.07}, "definitions": {"work_of_separation_J_per_m2": "The energy to part the interface into two relaxed slabs, with the film still strained.", "shortest_distance_across_A": "The shortest distance between an atom of the substrate and one of the film.", "contact_potential_eV": "The film's work function less the substrate's, on the bare faces that join.", "standard_errors": "Rough allowances for tied endings, a field in a slab, charge in r²SCAN's bands or a semimetal's gap on the k-mesh. They aren't statistical, and leave out the method's own error."}, "search": ["the learned potential PET-MAD, with D3's dispersion, relaxed 32 placings of 4 pairs of endings, and has a work of separation of 2.89 J/m² for this one", "TiAlN₂ ends, before relaxing and in one cell of its face, in TiN, AlN at 2.1 Å", "Ti₂AlC ends, before relaxing and in one cell of its face, in Ti, C at 1.1 Å, Ti at 2.3 Å", "TiAlN₂'s indices are on its ordered cell's axes, and its (001) is the (100) face of its parent rock salt"], "other_endings": ["in the same DFT with TiAlN₂ ending in AlN, TiN at 2.1 Å, which ranks 0.28 J/m² behind: contact potential +2.18 eV and work of separation 2.51 J/m², with a bare work function of 2.62 eV for TiAlN₂ and Ti–N nearest across (its joined cell's furthest atom, of Al, moved 0.26 Å)", "in the same DFT with Ti₂AlC ending in Al, Ti at 2.3 Å, which ranks 1.02 J/m² behind: contact potential +2.56 eV and work of separation 1.76 J/m², with a bare work function of 4.24 eV for Ti₂AlC and Al–N nearest across (its joined cell's furthest atom, of Ti, moved 0.26 Å)", "another pair of endings ties with the first, in this ranking or in the potential's alone, so its values could have come first"], "bonding": "shortest distance across 2.12 Å (Ti–N, the film's atom first); contacts within 1.17 times their covalent radii and 0.7 Å of both atoms' shortest: Ti–N 8.5 per nm² at 2.12–2.67 Å, Ti–Ti 26.6 per nm² at 2.67–3.35 Å", "structure": {"cell_A": [[2.923, 8.77, 0.0], [-8.77, 5.847, 0.0], [0.0, 0.0, 38.4]], "symbols": "Al N Ti N Al N Ti N Al N Ti N Al N Ti N Al N Ti N Al N Ti N Al N Ti N Al N Ti N Al N Ti N Al N Ti N Al N Ti N Al N Ti N Al N Ti N Al N Ti N Al N Ti N Al N Ti N Al N Ti N Al N Ti N Al N Ti N Al N Ti N Al N Ti N Al N Ti N Al N Ti N Al N Ti N Al N Ti N Al N Ti N Al N Ti N Al N Ti N Al N Ti N Al N Ti N Al N Ti N Al N Ti N Al N Ti N Al Ti C Ti Al Ti C Ti Al Ti C Ti Al Ti C Ti Al Ti C Ti Al Ti C Ti Al Ti C Ti Al Ti C Ti Al Ti C Ti Al Ti C Ti Al Ti C Ti Al Ti C Ti Al Ti C Ti Al Ti C Ti Al Ti C Ti Al Ti C Ti Al Ti C Ti Al Ti C Ti Al Ti C Ti Al Ti C Ti Al Ti C Ti Al Ti C Ti Al Ti C Ti Al Ti C Ti", "substrate_atoms": 132, "positions_from_the_learned_potential_A": [[-5.85, 5.85, 7.14], [-4.39, 7.31, 7.05], [-4.39, 7.31, 9.21], [-5.85, 5.85, 9.21], [-5.85, 5.85, 11.29], [-4.39, 7.31, 11.29], [-4.38, 7.31, 13.38], [-5.84, 5.85, 13.36], [-5.84, 5.87, 15.46], [-4.38, 7.32, 15.43], [-4.37, 7.37, 17.54], [-5.86, 5.87, 17.47], [-5.85, 8.77, 7.14], [-4.39, 10.23, 7.05], [-4.39, 10.23, 9.21], [-5.85, 8.77, 9.21], [-5.85, 8.77, 11.29], [-4.39, 10.23, 11.29], [-4.38, 10.23, 13.37], [-5.85, 8.77, 13.36], [-5.83, 8.76, 15.46], [-4.38, 10.24, 15.42], [-4.36, 10.25, 17.51], [-5.8, 8.77, 17.46], [-5.85, 11.7, 7.14], [-4.39, 13.16, 7.05], [-4.39, 13.16, 9.21], [-5.85, 11.69, 9.21], [-5.85, 11.69, 11.29], [-4.39, 13.16, 11.29], [-4.39, 13.16, 13.37], [-5.85, 11.69, 13.36], [-5.86, 11.68, 15.46], [-4.4, 13.16, 15.42], [-4.41, 13.18, 17.49], [-5.86, 11.66, 17.54], [-2.92, 2.93, 7.14], [-1.47, 4.39, 7.05], [-1.46, 4.38, 9.21], [-2.92, 2.92, 9.21], [-2.92, 2.92, 11.29], [-1.46, 4.39, 11.29], [-1.46, 4.39, 13.37], [-2.92, 2.93, 13.36], [-2.92, 2.94, 15.38], [-1.48, 4.36, 15.52], [-1.52, 4.34, 17.7], [-2.95, 2.9, 18.01], [-2.92, 5.85, 7.14], [-1.47, 7.31, 7.05], [-1.46, 7.31, 9.21], [-2.92, 5.85, 9.21], [-2.92, 5.85, 11.29], [-1.46, 7.31, 11.29], [-1.46, 7.3, 13.38], [-2.92, 5.84, 13.36], [-2.92, 5.85, 15.49], [-1.45, 7.29, 15.44], [-1.52, 7.34, 17.53], [-2.94, 5.89, 17.48], [-2.92, 8.77, 7.14], [-1.47, 10.23, 7.05], [-1.46, 10.23, 9.21], [-2.92, 8.77, 9.21], [-2.92, 8.77, 11.29], [-1.46, 10.23, 11.29], [-1.46, 10.23, 13.37], [-2.92, 8.77, 13.37], [-2.91, 8.79, 15.45], [-1.42, 10.27, 15.45], [-1.41, 10.29, 17.57], [-2.87, 8.84, 17.43], [-2.92, 11.7, 7.14], [-4.39, 4.39, 7.05], [-4.39, 4.38, 9.21], [-2.92, 11.69, 9.21], [-2.92, 11.69, 11.29], [-4.39, 4.39, 11.29], [-4.39, 4.39, 13.37], [-2.92, 11.7, 13.36], [-2.92, 11.72, 15.46], [-4.36, 4.38, 15.46], [-4.44, 4.48, 17.57], [-2.95, 11.74, 17.45], [-0.0, 0.0, 7.14], [-7.31, 7.31, 7.05], [-7.31, 7.31, 9.21], [2.92, 8.77, 9.21], [0.0, 0.0, 11.29], [-7.31, 7.31, 11.29], [-7.31, 7.31, 13.38], [2.92, 8.77, 13.37], [-5.84, 14.61, 15.46], [-7.3, 7.3, 15.43], [-7.27, 7.28, 17.55], [-5.86, 14.56, 17.46], [-0.0, 2.93, 7.14], [1.46, 4.39, 7.05], [1.46, 4.38, 9.21], [-0.0, 2.92, 9.21], [0.0, 2.92, 11.29], [1.46, 4.39, 11.29], [1.46, 4.38, 13.38], [-0.0, 2.92, 13.37], [-0.0, 2.91, 15.5], [1.45, 4.38, 15.45], [-7.3, 10.12, 17.54], [0.02, 2.87, 17.49], [-0.0, 5.85, 7.14], [1.46, 7.31, 7.05], [1.46, 7.31, 9.21], [-0.0, 5.85, 9.21], [0.0, 5.85, 11.29], [1.46, 7.31, 11.29], [1.45, 7.3, 13.38], [-0.0, 5.84, 13.37], [-0.02, 5.82, 15.49], [1.45, 7.27, 15.44], [1.44, 7.26, 17.51], [0.0, 5.83, 17.7], [-0.0, 8.77, 7.14], [-1.47, 1.46, 7.05], [-1.46, 1.46, 9.21], [-0.0, 8.77, 9.21], [0.0, 8.77, 11.29], [-1.46, 1.46, 11.29], [-1.46, 1.46, 13.37], [0.0, 8.77, 13.37], [0.0, 8.77, 15.47], [-1.48, 1.48, 15.45], [-1.38, 1.4, 17.55], [0.01, 8.74, 17.47], [-2.53, 3.31, 31.35], [-2.24, 1.59, 29.1], [-0.95, 2.81, 27.93], [-2.58, 3.29, 26.77], [-2.27, 1.58, 24.51], [-2.6, 3.26, 22.34], [-0.98, 2.82, 21.18], [-2.31, 1.66, 19.99], [-4.48, 5.5, 31.35], [-4.19, 3.78, 29.1], [-2.9, 5.0, 27.93], [-4.53, 5.49, 26.77], [-4.22, 3.78, 24.51], [-4.56, 5.48, 22.24], [-2.9, 4.96, 21.21], [-4.09, 3.69, 20.03], [-6.43, 7.69, 31.35], [-6.14, 5.98, 29.1], [-4.85, 7.19, 27.93], [-6.48, 7.68, 26.77], [-6.17, 5.97, 24.51], [-6.48, 7.69, 22.17], [-4.85, 7.16, 21.03], [-6.06, 5.94, 19.8], [0.4, 4.04, 31.35], [0.68, 2.32, 29.1], [-6.79, 9.39, 27.93], [0.34, 4.03, 26.77], [0.65, 2.31, 24.51], [0.38, 4.06, 22.29], [-6.83, 9.44, 21.06], [0.54, 2.46, 19.87], [-0.58, 9.15, 31.35], [-0.29, 7.44, 29.1], [1.0, 8.66, 27.93], [-0.63, 9.14, 26.77], [-0.33, 7.43, 24.51], [-0.64, 9.11, 22.24], [1.03, 8.71, 21.04], [-0.23, 7.49, 19.89], [-2.53, 11.35, 31.35], [-2.24, 9.63, 29.1], [-0.95, 10.85, 27.93], [-2.58, 11.33, 26.77], [-2.27, 9.62, 24.51], [-2.62, 11.28, 22.23], [-1.01, 10.76, 21.15], [-2.41, 9.41, 19.89], [-4.48, 13.54, 31.35], [-4.19, 11.82, 29.1], [-5.82, 4.27, 27.93], [-4.53, 13.53, 26.77], [-4.22, 11.82, 24.51], [-4.5, 13.55, 22.17], [-5.79, 4.23, 21.05], [-4.1, 11.81, 19.84], [-0.58, 1.12, 31.35], [2.63, 8.17, 29.1], [-7.77, 6.46, 27.93], [-0.63, 1.1, 26.77], [2.6, 8.16, 24.51], [-0.6, 1.11, 22.23], [-7.74, 6.52, 21.02], [2.72, 8.35, 19.78], [-1.55, 6.23, 31.35], [-1.26, 4.52, 29.1], [0.03, 5.73, 27.93], [-1.61, 6.22, 26.77], [-1.3, 4.51, 24.51], [-1.59, 6.24, 22.3], [0.1, 5.83, 21.13], [-1.19, 4.59, 20.22], [-3.5, 8.42, 31.35], [-3.21, 6.71, 29.1], [-1.92, 7.92, 27.93], [-3.55, 8.41, 26.77], [-3.25, 6.7, 24.51], [-3.6, 8.37, 22.19], [-1.93, 7.85, 21.09], [-3.18, 6.51, 19.88], [-5.45, 10.62, 31.35], [-5.16, 8.9, 29.1], [-3.87, 10.12, 27.93], [-5.5, 10.6, 26.77], [-5.2, 8.89, 24.51], [-5.51, 10.62, 22.19], [-3.93, 10.07, 21.05], [-5.34, 8.84, 19.81], [1.37, 6.96, 31.35], [1.66, 5.25, 29.1], [-5.82, 12.31, 27.93], [1.32, 6.95, 26.77], [1.62, 5.24, 24.51], [1.39, 7.01, 22.21], [-5.75, 12.38, 20.98], [1.7, 5.4, 19.9]], "relaxed_positions_A": [[-5.85, 5.85, 7.14], [-4.39, 7.31, 7.05], [-4.39, 7.31, 9.21], [-5.85, 5.85, 9.21], [-5.85, 5.85, 11.29], [-4.39, 7.31, 11.29], [-4.38, 7.32, 13.39], [-5.85, 5.85, 13.36], [-5.85, 5.86, 15.54], [-4.38, 7.33, 15.47], [-4.36, 7.36, 17.71], [-5.86, 5.85, 17.58], [-5.85, 8.77, 7.14], [-4.39, 10.23, 7.05], [-4.39, 10.23, 9.21], [-5.85, 8.77, 9.21], [-5.85, 8.77, 11.29], [-4.39, 10.23, 11.29], [-4.38, 10.23, 13.39], [-5.84, 8.77, 13.37], [-5.82, 8.76, 15.53], [-4.38, 10.25, 15.46], [-4.36, 10.25, 17.67], [-5.8, 8.77, 17.55], [-5.85, 11.7, 7.14], [-4.39, 13.16, 7.05], [-4.39, 13.16, 9.21], [-5.85, 11.69, 9.21], [-5.85, 11.69, 11.29], [-4.39, 13.16, 11.29], [-4.38, 13.16, 13.4], [-5.85, 11.69, 13.36], [-5.86, 11.67, 15.51], [-4.4, 13.15, 15.47], [-4.41, 13.16, 17.66], [-5.9, 11.65, 17.54], [-2.92, 2.93, 7.14], [-1.47, 4.39, 7.05], [-1.46, 4.38, 9.21], [-2.92, 2.92, 9.21], [-2.92, 2.92, 11.29], [-1.46, 4.39, 11.29], [-1.46, 4.39, 13.41], [-2.92, 2.92, 13.38], [-2.94, 2.92, 15.48], [-1.45, 4.4, 15.48], [-1.51, 4.35, 17.62], [-2.73, 3.08, 18.82], [-2.92, 5.85, 7.14], [-1.47, 7.31, 7.05], [-1.46, 7.31, 9.21], [-2.92, 5.85, 9.21], [-2.92, 5.85, 11.29], [-1.46, 7.31, 11.29], [-1.47, 7.31, 13.4], [-2.93, 5.85, 13.37], [-2.95, 5.87, 15.53], [-1.47, 7.31, 15.46], [-1.51, 7.34, 17.65], [-2.95, 5.89, 17.54], [-2.92, 8.77, 7.14], [-1.47, 10.23, 7.05], [-1.46, 10.23, 9.21], [-2.92, 8.77, 9.21], [-2.92, 8.77, 11.29], [-1.46, 10.23, 11.29], [-1.47, 10.24, 13.4], [-2.92, 8.77, 13.36], [-2.9, 8.82, 15.55], [-1.47, 10.26, 15.45], [-1.31, 10.37, 17.78], [-2.84, 8.87, 17.51], [-2.92, 11.7, 7.14], [-4.39, 4.39, 7.05], [-4.39, 4.38, 9.21], [-2.92, 11.69, 9.21], [-2.92, 11.69, 11.29], [-4.39, 4.39, 11.29], [-4.39, 4.39, 13.4], [-2.92, 11.7, 13.36], [-2.91, 11.71, 15.55], [-4.41, 4.42, 15.47], [-4.41, 4.48, 17.74], [-2.93, 11.73, 17.57], [-0.0, 0.0, 7.14], [-7.31, 7.31, 7.05], [-7.31, 7.31, 9.21], [2.92, 8.77, 9.21], [0.0, 0.0, 11.29], [-7.31, 7.31, 11.29], [-7.3, 7.3, 13.39], [2.93, 8.76, 13.36], [-5.85, 14.59, 15.52], [-7.29, 7.28, 15.47], [-7.28, 7.27, 17.7], [-5.89, 14.55, 17.55], [-0.0, 2.93, 7.14], [1.46, 4.39, 7.05], [1.46, 4.38, 9.21], [-0.0, 2.92, 9.21], [0.0, 2.92, 11.29], [1.46, 4.39, 11.29], [1.45, 4.37, 13.4], [0.0, 2.92, 13.37], [0.01, 2.88, 15.53], [1.46, 4.36, 15.47], [-7.34, 10.13, 17.66], [0.01, 2.85, 17.52], [-0.0, 5.85, 7.14], [1.46, 7.31, 7.05], [1.46, 7.31, 9.21], [-0.0, 5.85, 9.21], [0.0, 5.85, 11.29], [1.46, 7.31, 11.29], [1.46, 7.3, 13.39], [0.0, 5.85, 13.36], [-0.01, 5.84, 15.51], [1.46, 7.29, 15.44], [1.41, 7.24, 17.61], [-0.03, 5.83, 17.54], [-0.0, 8.77, 7.14], [-1.47, 1.46, 7.05], [-1.46, 1.46, 9.21], [-0.0, 8.77, 9.21], [0.0, 8.77, 11.29], [-1.46, 1.46, 11.29], [-1.45, 1.46, 13.4], [-0.0, 8.77, 13.37], [-0.01, 8.79, 15.52], [-1.43, 1.43, 15.45], [-1.39, 1.41, 17.72], [0.01, 8.78, 17.48], [-2.6, 3.23, 31.61], [-2.31, 1.51, 29.36], [-1.02, 2.73, 28.19], [-2.65, 3.21, 27.03], [-2.34, 1.5, 24.77], [-2.64, 3.19, 22.6], [-1.0, 2.73, 21.42], [-2.35, 1.57, 20.27], [-4.55, 5.42, 31.61], [-4.26, 3.7, 29.36], [-2.97, 4.92, 28.19], [-4.6, 5.41, 27.03], [-4.29, 3.69, 24.77], [-4.6, 5.42, 22.49], [-2.95, 4.89, 21.42], [-4.16, 3.62, 20.29], [-6.5, 7.61, 31.61], [-6.21, 5.89, 29.36], [-4.91, 7.11, 28.19], [-6.55, 7.6, 27.03], [-6.24, 5.89, 24.77], [-6.52, 7.61, 22.43], [-4.89, 7.1, 21.27], [-6.11, 5.88, 20.0], [0.33, 3.96, 31.61], [0.61, 2.24, 29.36], [-6.86, 9.3, 28.19], [0.27, 3.94, 27.03], [0.58, 2.23, 24.77], [0.33, 3.98, 22.5], [-6.85, 9.35, 21.3], [0.58, 2.33, 20.13], [-0.65, 9.07, 31.61], [-0.36, 7.36, 29.36], [0.93, 8.57, 28.19], [-0.7, 9.06, 27.03], [-0.4, 7.35, 24.77], [-0.7, 9.02, 22.5], [0.98, 8.59, 21.32], [-0.27, 7.41, 20.12], [-2.6, 11.27, 31.61], [-2.31, 9.55, 29.36], [-1.02, 10.77, 28.19], [-2.65, 11.25, 27.03], [-2.34, 9.54, 24.77], [-2.67, 11.21, 22.5], [-1.03, 10.72, 21.43], [-2.43, 9.35, 20.04], [-4.55, 13.46, 31.61], [-4.26, 11.74, 29.36], [-5.89, 4.19, 28.19], [-4.6, 13.44, 27.03], [-4.29, 11.73, 24.77], [-4.57, 13.48, 22.43], [-5.85, 4.18, 21.34], [-4.13, 11.76, 20.09], [-0.65, 1.03, 31.61], [2.56, 8.09, 29.36], [-7.84, 6.38, 28.19], [-0.7, 1.02, 27.03], [2.53, 8.08, 24.77], [-0.65, 1.01, 22.49], [-7.78, 6.43, 21.27], [2.67, 8.25, 19.99], [-1.62, 6.15, 31.61], [-1.33, 4.43, 29.36], [-0.04, 5.65, 28.19], [-1.68, 6.14, 27.03], [-1.37, 4.43, 24.77], [-1.63, 6.15, 22.5], [0.0, 5.68, 21.29], [-1.37, 4.37, 20.3], [-3.57, 8.34, 31.61], [-3.28, 6.63, 29.36], [-1.99, 7.84, 28.19], [-3.62, 8.33, 27.03], [-3.32, 6.62, 24.77], [-3.64, 8.31, 22.44], [-1.97, 7.8, 21.32], [-3.23, 6.52, 20.12], [-5.52, 10.53, 31.61], [-5.23, 8.82, 29.36], [-3.94, 10.03, 28.19], [-5.57, 10.52, 27.03], [-5.27, 8.81, 24.77], [-5.53, 10.54, 22.44], [-3.94, 10.01, 21.28], [-5.33, 8.79, 20.01], [1.3, 6.88, 31.61], [1.59, 5.16, 29.36], [-5.89, 12.23, 28.19], [1.25, 6.87, 27.03], [1.55, 5.16, 24.77], [1.32, 6.89, 22.45], [-5.8, 12.29, 21.25], [1.67, 5.3, 20.11]], "largest_force_eV_per_A": 0.045}, "notes_on_the_results": {"warnings": ["The joined cell has rearranged, moving an atom of N in TiAlN₂ by 1.2 Å, and another search could end elsewhere."]}, "run_times": ["structure search with the learned potential PET-MAD and D3 (228 atoms): 328 s on 16 vCPUs (AMD EPYC).", "r²SCAN+rVV10 relaxation of a slab in our DFT code, 7 runs (96 to 228 atoms): 59 to 766 s each on 16 vCPUs (AMD EPYC).", "r²SCAN+rVV10 single point of a slab in our DFT code, 3 runs (228 atoms): 243 to 279 s each on 60 vCPUs (AMD EPYC).", "r²SCAN+rVV10 single point of a slab in our DFT code, 4 runs (96 to 132 atoms): 55 to 97 s each on 16 vCPUs (AMD EPYC)."]}